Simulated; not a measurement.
{"formula": "Ca2LaMn3O9", "space_group": "Pnma", "property": "relaxed structure and formation energy", "method": {"name": "r²SCAN+U (U = 1.7 eV on Mn)", "program": "dft", "known_error": "On oxides and halides with a U in our tests, it missed measured formation enthalpies by 0.03 eV per atom and volumes by 1% on average. Its competing phases and elements may have used any of our builds. Put on one zero, their energies agreed within 0.13 meV per atom in nine of ten, but about one magnetic run in fifty ended in another state."}, "notes": ["A learned potential took the relaxation's first steps, and DFT finished it. No distortion of lower symmetry was looked for, except any that an order of spins or orbitals brings, so the crystal may be unstable against one.", "The hull is built from a list of measured and predicted phases of these elements, in the same method. Most of those were relaxed by a learned potential and then loosely by DFT, which in a few left the potential's cell as it was.", "The energies of the metals with a U, and of O₂, F₂ and Cl₂, each have a shift that is fitted to measured formation enthalpies.", "The states at the Fermi level are averaged over about 0.1 eV.", "A label such as Ca1 counts that element's sites, in the structure's order.", "The formation energy is relative to fcc Ca, double hcp La, Mn's fitted energy and O₂'s fitted energy.", "Our list of phases has no other structure of this formula, so none was compared.", "r²SCAN+U can choose the wrong magnetic order, or give one to a crystal that really has none."], "caution": "Some of these results are doubtful; see the notes after them.", "values": {"formation_energy_eV_per_atom": -2.717, "energy_above_hull_meV_per_atom": 2, "band_gap_eV": 0.0, "states_at_fermi_level_per_eV_per_atom": 0.13, "unenhanced_sommerfeld_coefficient_mJ_per_K2_per_mol_of_atoms": 0.3, "density_g_per_cm3": 5.33, "volume_Å3_per_atom": 10.95, "magnetic_order": "ferromagnetic", "kind_of_order_is_decided_in_this_method": true, "net_moment_μB_per_formula_unit": 10.0, "dimensions_of_bonding": 3, "is_polar": false, "nearest_neighbours_Å": {"Mn–O": 1.91, "Ca–O": 2.36, "La–O": 2.42}, "neighbours": {"Ca1 and Ca2": "10 O (8 at 2.36 to 2.66 and 2 at 2.98 to 3.05 Å) [2 more O at 3.16 to 3.24 Å]", "La": "12 O at 2.42 to 3.02 Å [distorted LaO₁₂ cuboctahedron]", "Mn1 and Mn2": "6 O at 1.91 to 1.96 Å [MnO₆ octahedron, angles 87 to 93°]", "O1, O4 and O5": "2 Mn at 1.91 to 1.95 Å (155 to 158° apart), 2 Ca at 2.36 to 2.66 Å and 1 La at 2.63 to 2.84 Å", "O2": "2 Mn at 1.93 Å (162° apart), 2 La at 2.42 and 2.96 Å and 2 Ca at 2.48 and 2.98 Å", "O3": "2 Mn at 1.94 Å (155° apart), 3 Ca (1 at 2.36, 1 at 3.01 and 1 at 3.05 Å) and 1 La at 2.52 Å", "O6": "2 Mn at 1.93 and 1.96 Å (164° apart), 2 La at 2.45 and 3.02 Å and 2 Ca at 2.57 and 2.65 Å"}, "shortest_distances_of_other_pairs_Å": {"Ca–Mn": 3.08, "La–Mn": 3.21, "Ca–La": 3.72, "Ca–Ca": 3.75, "Mn–Mn": 3.76}, "lowest_mixture_of_other_formulas": [{"formula": "CaLaMn2O6", "space_group": "Pmn2_1", "share_of_atoms": 0.667, "formation_energy_eV_per_atom": -2.8, "structure_is_from": "the Materials Project"}, {"formula": "Ca2Mn3O8", "space_group": "C2/m", "share_of_atoms": 0.217, "formation_energy_eV_per_atom": -2.432, "structure_is_from": "the Materials Project"}, {"formula": "Ca2MnO4", "space_group": "I4_1/acd", "share_of_atoms": 0.117, "formation_energy_eV_per_atom": -2.784, "structure_is_from": "the Materials Project"}], "energy_above_that_mixture_meV_per_atom": 2}, "structure": {"cell": {"a": 16.156, "b": 7.574, "c": 5.371}, "sites": [["Ca", "4c", 0.0132, 0.25, 0.4898], ["Ca", "4c", 0.1777, 0.25, -0.0015], ["La", "4c", 0.3393, 0.25, 0.4912], ["Mn", "4a", 0, 0, 0], ["Mn", "8d", 0.1646, 0.0018, 0.494], ["O", "4c", 0.1649, 0.25, 0.5615], ["O", "4c", 0.3303, 0.25, 0.9407], ["O", "4c", 0.4929, 0.25, 0.5752], ["O", "8d", 0.0719, 0.5365, 0.714], ["O", "8d", 0.095, 0.0389, 0.208], ["O", "8d", 0.2416, 0.5273, 0.7667]], "relaxed_in": "r²SCAN+U (U = 1.7 eV on Mn)", "before_relaxation": {"source": "a calculated one from the Materials Project", "space_group": "Pnma", "cell": {"a": 16.365, "b": 7.73, "c": 5.436}, "sites": [["Ca", "4c", 0.0135, 0.25, 0.4892], ["Ca", "4c", 0.1779, 0.25, 0.005], ["La", "4c", 0.3407, 0.25, 0.4957], ["Mn", "4a", 0, 0, 0], ["Mn", "8d", 0.1648, 0.0012, 0.4992], ["O", "4c", 0.1636, 0.25, 0.5729], ["O", "4c", 0.3283, 0.25, 0.9378], ["O", "4c", 0.4936, 0.25, 0.582], ["O", "8d", 0.0714, 0.5438, 0.7153], ["O", "8d", 0.0959, 0.0395, 0.2083], ["O", "8d", 0.2401, 0.5326, 0.777]]}}, "notes_on_the_results": {"notes": ["Through its 10 O, Ca1 shares faces with 1 Ca, 1 La and 4 Mn, edges with 3 Ca, 1 La and 4 Mn, and corners with 3 Ca and 5 La. Through its 10 O, Ca2 shares faces with 1 Ca, 4 La and 4 Mn, edges with 1 Ca and 4 Mn, and corners with 7 Ca and 1 La. Through its 12 O, La shares faces with 5 Ca and 8 Mn, an edge with 1 Ca, and corners with 6 Ca and 6 La. Through its 6 O, Mn1 shares faces with 2 Ca and 2 La, edges with 4 Ca, and corners with 6 Mn (Mn–O–Mn 155 to 158°). Through its 6 O, Mn2 shares faces with 3 Ca and 3 La, edges with 2 Ca, and corners with 6 Mn (Mn–O–Mn 155 to 164°).", "The relaxed crystal is itself among the listed phases, one built by analogy with a form of Ca₂TbMn₃O₉.", "The gap depends on the magnetic order: on the k-points of the final runs in r²SCAN+U, an order with opposed spins at +7.1 meV per Mn has a gap of about 0.4 eV, where the given order has none.", "Occupations of the d shells' natural orbitals, out of 1 for each spin, with U = 1.7 eV on Mn: Mn1, majority 0.99 × 3, 0.60, 0.56 and minority 0.26, 0.25, 0.12, 0.11 × 2; Mn2, majority 1.00, 0.99 × 2, 0.61, 0.58 and minority 0.26, 0.25, 0.12, 0.11 × 2.", "The electrons with a U may settle in several states, and this is the lowest that a search found in this cell.", "Its Fermi level lies about 0.8 eV above a gap of about 0.6 eV, with 4 electrons between them for every 60 atoms.", "The crystal comes out as a metal with its U, which suits insulators: a U favours moments, and an order of charges or orbitals that would open a gap can be missed."]}, "run_times": {"relaxation_and_ground_state": ["The learned potential PET-OMat, first guess at the structure, which DFT may not use (60 atoms): 10 s on 4 vCPUs (AMD EPYC).", "r²SCAN+U single point, 28 runs: from 11 s (60 atoms, 12 k-points, spin-polarised) to 2.7 min (60 atoms, 32 k-points, spin-polarised, light settings) on 16 vCPUs, summing to 27 min.", "r²SCAN+U single point, 6 runs (60 atoms, 8 k-points, spin-polarised, light settings): 33 to 46 s each on 4 vCPUs (Intel Xeon), summing to 4.2 min.", "r²SCAN+U search for the lowest filling of the orbitals, 3 runs (60 atoms, 6 k-points, spin-polarised, light settings): 2.9 to 10 min each on 4 vCPUs (Intel Xeon), summing to 21 min.", "r²SCAN+U relaxation, 7 runs (60 atoms, spin-polarised): from 76 s (140 k-points, 4 steps) to 4.9 min (32 k-points, 8 steps) on 16 vCPUs, summing to 22 min.", "r²SCAN+U single point with band energies, 2 runs (60 atoms, 140 k-points, spin-polarised): 2.0 min (bands at 100 k-points) and 3.3 min (bands at 37 k-points) on 16 vCPUs.", "Together these used 16 vCPU-hours."]}}